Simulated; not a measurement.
{"formula": "La2TiAu3Ge4", "space_group": "P-4m2", "property": "relaxed structure and formation energy", "method": {"name": "r²SCAN", "program": "our DFT code", "known_error": "On alloys and other crystals with few anions or none in our tests, it missed measured formation enthalpies by 0.05 eV per atom and volumes by 1.5% on average. Its competing phases and elements may have used any of our builds. Put on one zero, their energies agreed within 0.13 meV per atom in nine of ten, but about one magnetic run in fifty ended in another state."}, "notes": ["A learned potential took the relaxation's first steps, and DFT finished it. No distortion of lower symmetry was looked for, except any that an order of spins or orbitals brings, so the crystal may be unstable against one.", "The values with spin–orbit coupling rest on a further run, with no atom moved and the spins started along c. All the others leave it out. In our tests on six compounds, our DFT code and VASP differed by 0.01 eV per atom on average in the coupling's effect on the formation energy.", "The hull is built from a list of measured and predicted phases of these elements, in the same method. Most of those were relaxed by a learned potential and then loosely by DFT, which in a few left the potential's cell as it was.", "In our tests the cohesive energies of 22 transition metals missed by 0.4 eV per atom on average, and a compound carries its elements' errors in proportion.", "The states at the Fermi level are averaged over about 0.1 eV.", "A label such as Au1 counts that element's sites, in the structure's order.", "Our list of phases has no other structure of this formula, so none was compared.", "r²SCAN can give a metal moments that are too large, or that the real one lacks, and can choose the wrong order."], "caution": "Some of these results are doubtful; see the notes after them.", "values": {"formation_energy_eV_per_atom": -0.67, "energy_above_hull_meV_per_atom": 80, "cohesive_energy_eV_per_atom": 4.5, "band_gap_eV": 0.0, "states_at_fermi_level_per_eV_per_atom": 0.42, "unenhanced_sommerfeld_coefficient_mJ_per_K2_per_mol_of_atoms": 0.99, "density_g_per_cm3": 9.54, "volume_Å3_per_atom": 21.0, "magnetic_order": "ferromagnetic", "kind_of_order_is_decided_in_this_method": false, "net_moment_μB_per_formula_unit": 1.13, "formation_energy_with_spin_orbit_eV_per_atom": -0.69, "band_gap_with_spin_orbit_eV": 0.0, "states_at_fermi_level_with_spin_orbit_per_eV_per_atom": 0.42, "dimensions_of_bonding": 3, "is_polar": false, "nearest_neighbours_Å": {"Au–Ge": 2.55, "Ti–Ge": 2.64, "La–Au": 3.32}, "neighbours": {"La": "6 Au (4 at 3.32 and 2 at 3.57 Å), 8 Ge (4 at 3.37 and 4 at 3.45 Å) and 2 Ti at 3.57 Å", "Ti": "4 Ge at 2.64 Å, 4 Au at 3.09 Å and 4 La at 3.57 Å", "Au1": "4 Ge at 2.64 Å, 4 Ti at 3.09 Å and 4 La at 3.57 Å", "Au2": "5 Ge (1 at 2.55 and 4 at 2.62 Å) and 4 La at 3.32 Å", "Ge1 and Ge2": "4 Au at 2.62 Å, 4 Ge at 3.09 Å and 4 La at 3.45 Å [distorted cuboctahedron]", "Ge3": "3 Au (1 at 2.55 and 2 at 2.64 Å), 2 Ti at 2.64 Å and 4 La at 3.37 Å"}, "lowest_mixture_of_other_formulas": [{"formula": "La3Au4Ge4", "space_group": "C2/m", "share_of_atoms": 0.55, "formation_energy_eV_per_atom": -0.829, "structure_is_from": "Alexandria"}, {"formula": "LaAu2Ge2", "space_group": "I4/mmm", "share_of_atoms": 0.25, "formation_energy_eV_per_atom": -0.643, "structure_is_by_analogy": true}, {"formula": "Ti5Ge4", "space_group": "Pnma", "share_of_atoms": 0.18, "formation_energy_eV_per_atom": -0.737, "structure_is_from": "the Materials Project"}, {"formula": "Ge", "share_of_atoms": 0.02}], "energy_above_that_mixture_meV_per_atom": 80}, "structure": {"cell": {"a": 4.376, "c": 10.968}, "sites": [["La", "2g", 0, 0.5, 0.2571], ["Ti", "1a", 0, 0, 0], ["Au", "1b", 0.5, 0.5, 0], ["Au", "2g", 0, 0.5, 0.6322], ["Ge", "1c", 0.5, 0.5, 0.5], ["Ge", "1d", 0, 0, 0.5], ["Ge", "2g", 0, 0.5, 0.865]], "relaxed_in": "r²SCAN", "before_relaxation": {"source": "a calculated one from the Alexandria database", "space_group": "P-4m2", "cell": {"a": 4.37, "c": 11.209}, "sites": [["La", "2g", 0, 0.5, 0.2539], ["Ti", "1a", 0, 0, 0], ["Au", "1b", 0.5, 0.5, 0], ["Au", "2g", 0, 0.5, 0.6375], ["Ge", "1c", 0.5, 0.5, 0.5], ["Ge", "1d", 0, 0, 0.5], ["Ge", "2g", 0, 0.5, 0.8663]]}}, "notes_on_the_results": {"notes": ["The formation energy is relative to double hcp La, ω-Ti (lower in r²SCAN than its usual form), fcc Au and diamond Ge.", "The magnetic order is undecided, since the lowest states are too close to rank with confidence."]}, "run_times": {"relaxation_and_ground_state": ["The learned potential PET-MAD, first guess at the structure, which DFT may not use (10 atoms): 8 s on 4 vCPUs (AMD EPYC).", "Our DFT code, r²SCAN single point, 4 runs (10 atoms): from 17 s (256 k-points, light settings) to 46 s (384 k-points, spin-polarised) on 4 vCPUs (AMD EPYC), summing to 2.0 min.", "Our DFT code, r²SCAN single point, 7 runs (spin-polarised): from 19 s (10 atoms, 512 k-points) to 74 s (40 atoms, 64 k-points, light settings) on 16 vCPUs (AMD EPYC), summing to 4.7 min.", "Our DFT code, r²SCAN relaxation (10 atoms, 196 k-points, spin-polarised, 5 steps): 21 s on 16 vCPUs (AMD EPYC).", "Our DFT code, r²SCAN single point (20 atoms, 128 k-points, spin-polarised, light settings): 3.2 min on 16 vCPUs (AMD EPYC).", "Our DFT code, r²SCAN single point with band energies (10 atoms, 512 k-points, bands at 121 k-points, spin-polarised): 34 s on 16 vCPUs (AMD EPYC).", "Our DFT code, r²SCAN single point with density of states (10 atoms, 147 k-points, 1,176-point k-mesh for the density of states, spin-polarised): 27 s on 16 vCPUs (AMD EPYC).", "Our DFT code, r²SCAN+SOC single point with density of states (10 atoms, 147 k-points, 1,176-point k-mesh for the density of states): 65 s on 16 vCPUs (AMD EPYC).", "Together these used 2.9 vCPU-hours."]}}